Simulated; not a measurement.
{"formula": "KAu2SbS4", "space_group": "I222", "property": "Mössbauer parameters", "of": {"nucleus": "197Au"}, "method": {"name": "r²SCAN+rVV10", "program": "dft", "known_error": "Those of linear gold(I) were 11 to 38% too small, and those of square-planar gold(III) up to 1.9 mm/s off, most of all where the measured one is near zero."}, "notes": ["Spin–orbit coupling is left out, which can move the gradients at and beside Au and Sb. In our tests it moved some heavy elements' by next to nothing, and Bi's in Bi₂Se₃ by over half.", "The remaining notes are on the crystal's structure and ground state.", "Without spin–orbit coupling, a narrow gap in r²SCAN+rVV10 of a compound of Sb, Te, Hg or Tl can be too wide as well as too narrow."], "structure": {"cell": {"a": 6.398, "b": 8.044, "c": 8.287}, "sites": [["K", "2a", 0, 0, 0], ["Au", "4j", 0, 0.5, 0.1799], ["Sb", "2c", 0, 0, 0.5], ["S", "8k", 0.2091, 0.1712, 0.3297]], "relaxed_in": "r²SCAN+rVV10", "starting_structure": "a calculated one from the Alexandria database"}, "values": {"sites": {"Au": {"isomer_shift_mm_per_s": null, "quadrupole_splitting_mm_per_s": -5.04, "Vzz_1e21_V_per_m2": -47.4, "asymmetry": 0.15, "Vzz_axis": "towards a neighbouring S"}}}, "ground_state": {"method": "r²SCAN+rVV10", "program": "dft", "energy_above_hull_meV_per_atom": 68, "magnetic_order": "none"}, "notes_on_the_results": {"notes": ["The parameters are for atoms at rest. Velocities are for the γ ray of 77.3 keV. The splitting has the sign of eQVzz, for the ground level's tabulated quadrupole moment Q of +547 mb (Stone, IAEA, INDC(NDS)-0833, 2021).", "At Au the isomer shift comes out as +1.85 mm/s.", "By Löwdin's projections in the DFT code, Au's d orbitals hold 9.68 electrons, and dxy + dx²−y² − (dxz + dyz)/2 − dz² is +0.23, with z along the axis of Vzz. These counts move charge from anions to cations, so they compare only between sites with like neighbours, and to about 0.03 electron. A positive imbalance makes Vzz more positive, but uneven p orbitals, which aren't counted, often outweigh it.", "The isomer shift is against a source in Pt, from the density at the nucleus by a straight line that is fitted to the measured shifts of 12 sites. It misses those by nearly a fifth of their range, so the shift isn't given as a value."]}, "run_times": {"this_property": ["r²SCAN+rVV10 single point with electric field gradients (8 atoms, 192 k-points): 12 s on 4 vCPUs (Intel Xeon).", "r²SCAN+rVV10 single point (8 atoms, 192 k-points): 23 s on 4 vCPUs (Intel Xeon).", "Together these used 2.3 vCPU-minutes."]}}